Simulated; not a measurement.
{"material": "amorphous SiO₂/largely crystalline HfO₂ with an oxide layer of 75% Sr and 25% Sn", "family": "dipole layers between amorphous silica and largely crystalline hafnia", "design": {"dopant": "Sr", "codopant": "Sn", "share": 25}, "added_cations_1e14_per_cm2": {"Sn": 1.81, "Sr": 5.44}, "method": "Learned potentials made this structure. NEP89 quenched the two films, and PET-MAD relaxed them, and then, with every mass set to 25 u, melted the middle of the stack at 5000 K, held it at 3200 K for 4.5 ps, cooled it to 1400 K in 9 ps and then to 100 K, and relaxed it. r²SCAN at 500 eV (PAW, Γ point, dipole correction) then relaxed it for up to 12 steps, towards 0.12 eV/Å. Atoms tagged 0 stayed where the potentials put them, and those tagged 2 moved as one body. The undoped stacks' and crystalline oxides' values were calculated beforehand in the DFT code, with the same PAW files. A threshold shift is the vacuum step of a blank, which is the same stack with a layer of HfO₂, less this stack's.", "check_against_measurements": "This method missed its check: for six elements, differences between mean shifts were 0.32 V off, where 0.25 was allowed and predicting no change gives 0.44. That supports a large change's direction, and not its size. The other quantities are unchecked. No measured shift was compared for Sn. Measured with Sr alone, in other stacks: the most negative of five caps of unknown dose (Kirsch et al., Applied Physics Letters, 2008), whose shifts were 0.25 to 0.6 V in size (Sivasubramani et al., VLSI Symposium 2007).", "limits": "There is no silicon channel, gate metal or fixed charge, and the layer was put at the interface by hand. The potentials have no explicit long-range electrostatics. PET-MAD's energies favour large dipoles more than r²SCAN's do, so it probably exaggerates differences between layers. The slab's free faces can set its gap. The melt's height is fixed by an assumed volume for each oxide, which the added thickness mostly repeats.", "note": "This is one small glass. Its step scatters from glass to glass by 0.6 to 1.2 V, depending on the layer, so only the mean of many is a prediction. A state's shares are as the DFT code divides it among the atoms, and another division would give other shares.", "zero_of_the_shifts": "The blank only adds HfO₂ to HfO₂, which should shift nothing, yet its vacuum step lies 0.26 ± 0.05 V from that of the stack with no layer, for an unknown cause. So the zero of these shifts is unsure by about that much, and those from the blank were mostly more negative than the measured ones.", "threshold_shift_of_all_cells_V": {"mean": -0.89, "standard_error": 0.088, "cells": 121, "mean_from_the_stack_with_no_layer": -0.623}, "r2SCAN": {"vacuum_step_hafnia_less_silica_eV": -0.348, "slab_gap_eV": 3.183, "highest_filled_state_shares": {"O": 0.94, "Si": 0.02, "Hf": 0.0, "Sr": 0.03, "Sn": 0.0}, "lowest_empty_state_shares": {"O": 0.58, "Si": 0.01, "Hf": 0.07, "Sr": 0.05, "Sn": 0.29}, "threshold_shift_V": -1.443, "largest_force_left_eV_per_angstrom": 0.456, "dopants": {"Sn": {"effective_coordination_number": 4.87, "oxygen_bond_angstrom": 2.041, "share_of_its_oxygens_on_Si": 0.11, "share_of_its_oxygens_on_Hf": 0.78}, "Sr": {"effective_coordination_number": 5.83, "oxygen_bond_angstrom": 2.568, "share_of_its_oxygens_on_Si": 0.67, "share_of_its_oxygens_on_Hf": 0.41}}, "Si_O_Si_bridges": 42, "oxygens_on_one_Si": 12, "O_O_bonds": 0}, "structure_from_the_learned_potentials": {"cell_angstrom": [10.5, 10.5, 29.0], "elements": "O O Si O Si O Si O O O O Si O Si O O Si O O O O O O Si O O O O Si O O O Si Si Si O O Si O O Si O Si O O Si Si O O Si O Si Si O Si Si O O O O O O O O O O O Si O O Si Si Hf O O Hf O Hf Hf O O O O O O Hf O Hf O O O O O Hf Hf O Hf Hf O O Hf Hf O O Hf Hf Hf O O Hf O Hf O O O O O O Hf Hf O O O Hf O Hf O O O O O O O O O O O O Hf O O O Hf Hf O Sr Sn O Sr Sn Sr Sr O O O Sr Sr O O O O O", "tags": "111000110001001010101111110011110111101001001100010100001011100110110101222222112212222211212222122111211211212111222212121211211121111121121121111111111111111111", "positions_angstrom": [[8.858, 2.111, 12.69], [1.528, 6.009, 11.913], [0.56, 7.193, 11.252], [10.055, 2.446, 8.916], [4.059, 4.326, 5.966], [10.076, 6.903, 7.758], [4.188, 6.363, 14.47], [6.34, 0.606, 18.193], [9.13, 8.247, 5.879], [6.52, 6.773, 7.721], [8.006, 0.011, 5.811], [3.92, 7.969, 9.814], [5.602, 4.932, 5.9], [1.937, 6.441, 5.658], [1.156, 7.396, 9.714], [5.473, 0.71, 6.548], [3.158, 5.921, 11.725], [7.048, 4.171, 7.953], [7.478, 7.406, 12.28], [9.766, 10.467, 7.664], [8.865, 0.713, 10.297], [5.533, 8.222, 9.811], [3.213, 9.407, 9.438], [3.106, 0.563, 9.309], [5.599, 3.373, 10.01], [7.18, 5.565, 10.299], [3.003, 5.303, 5.12], [2.064, 6.485, 7.283], [8.137, 1.888, 11.29], [4.423, 1.004, 10.129], [1.691, 4.062, 9.016], [4.981, 7.722, 14.103], [3.913, 1.186, 6.392], [8.067, 6.793, 10.97], [6.994, 4.112, 9.608], [4.71, 0.343, 13.75], [0.585, 8.507, 12.094], [9.46, 9.825, 6.174], [3.646, 6.661, 8.91], [7.665, 1.368, 8.006], [1.809, 9.397, 5.916], [8.099, 7.858, 9.699], [6.841, 5.403, 6.898], [6.835, 9.361, 7.924], [2.386, 0.667, 12.771], [0.944, 2.776, 9.759], [6.793, 7.977, 8.78], [0.389, 10.054, 5.39], [3.007, 0.001, 5.683], [3.642, 1.487, 13.343], [3.948, 2.685, 5.674], [3.04, 5.048, 8.909], [1.074, 7.456, 8.119], [0.328, 6.162, 5.353], [9.141, 1.09, 8.68], [9.542, 6.713, 6.231], [3.052, 2.426, 14.555], [3.537, 4.511, 7.447], [4.335, 2.539, 12.261], [8.113, 3.237, 10.382], [9.648, 6.321, 11.177], [3.166, 1.264, 7.838], [1.465, 8.93, 7.478], [0.634, 3.033, 11.282], [3.609, 7.496, 11.363], [2.218, 7.992, 5.154], [8.747, 4.429, 16.279], [5.208, 2.13, 10.983], [8.254, 5.712, 6.118], [1.731, 1.266, 9.82], [6.946, 0.243, 7.054], [2.13, 2.815, 15.832], [9.783, 8.725, 23.443], [2.779, 2.228, 21.874], [8.028, 4.632, 23.869], [8.032, 0.818, 22.354], [9.777, 2.23, 21.871], [4.53, 0.818, 22.357], [4.861, 4.529, 17.317], [8.101, 0.935, 20.169], [2.78, 7.476, 21.857], [1.031, 9.87, 23.875], [10.229, 9.221, 18.835], [8.034, 9.874, 23.875], [9.781, 4.948, 22.055], [6.282, 8.726, 23.447], [6.28, 10.202, 22.065], [1.033, 6.063, 22.337], [3.823, 6.259, 17.841], [6.531, 3.345, 17.636], [4.528, 9.873, 23.88], [1.187, 9.165, 16.381], [9.786, 7.476, 21.855], [2.782, 3.481, 23.455], [6.28, 3.484, 23.45], [8.029, 2.188, 23.826], [2.967, 2.333, 19.757], [9.779, 3.482, 23.453], [9.782, 10.202, 22.059], [7.942, 8.527, 19.765], [4.429, 10.098, 18.349], [8.071, 4.696, 18.226], [4.532, 2.186, 23.831], [3.174, 3.551, 16.84], [6.305, 7.102, 19.768], [1.031, 0.817, 22.353], [9.701, 2.358, 19.679], [0.899, 6.447, 20.292], [1.031, 7.427, 23.813], [9.722, 7.414, 19.628], [1.031, 4.626, 23.871], [10.483, 5.406, 16.579], [3.486, 4.892, 10.517], [4.596, 0.944, 20.198], [6.281, 4.949, 22.049], [8.034, 7.434, 23.808], [6.276, 2.228, 21.87], [2.783, 4.946, 22.057], [2.622, 5.86, 19.497], [8.032, 6.066, 22.335], [2.048, 4.036, 19.532], [4.532, 4.63, 23.871], [10.136, 6.855, 15.236], [2.781, 8.724, 23.445], [1.033, 1.262, 19.966], [8.195, 10.073, 18.561], [1.027, 2.183, 23.828], [4.526, 6.209, 20.284], [2.98, 1.077, 18.184], [0.902, 3.885, 15.394], [6.283, 7.479, 21.856], [2.58, 9.082, 18.655], [7.904, 3.396, 19.817], [5.606, 8.556, 18.679], [1.246, 1.549, 16.419], [9.61, 1.068, 18.022], [4.535, 7.433, 23.808], [9.806, 10.332, 14.425], [6.274, 2.219, 19.499], [2.781, 10.201, 22.061], [10.031, 3.865, 18.445], [4.631, 3.443, 19.283], [4.532, 6.065, 22.336], [1.148, 0.111, 18.03], [3.808, 5.505, 13.125], [0.217, 0.382, 12.134], [9.858, 8.775, 15.543], [5.07, 5.473, 15.512], [5.987, 9.221, 12.411], [2.658, 7.771, 17.014], [2.856, 9.257, 14.16], [9.393, 2.016, 15.689], [4.112, 9.171, 16.532], [9.234, 6.45, 17.922], [6.589, 1.35, 11.441], [6.224, 7.746, 16.297], [10.25, 4.368, 12.85], [1.359, 6.423, 17.775], [6.415, 5.935, 18.064], [8.253, 9.161, 16.692], [8.083, 6.061, 20.188], [2.775, 6.884, 15.166]]}, "structure_after_r2SCAN": {"cell_angstrom": [10.5, 10.5, 29.0], "elements": "O O Si O Si O Si O O O O Si O Si O O Si O O O O O O Si O O O O Si O O O Si Si Si O O Si O O Si O Si O O Si Si O O Si O Si Si O Si Si O O O O O O O O O O O Si O O Si Si Hf O O Hf O Hf Hf O O O O O O Hf O Hf O O O O O Hf Hf O Hf Hf O O Hf Hf O O Hf Hf Hf O O Hf O Hf O O O O O O Hf Hf O O O Hf O Hf O O O O O O O O O O O O Hf O O O Hf Hf O Sr Sn O Sr Sn Sr Sr O O O Sr Sr O O O O O", "tags": "111000110001001010101111110011110111101001001100010100001011100110110101222222112212222211212222122111211211212111222212121211211121111121121121111111111111111111", "positions_angstrom": [[8.919, 2.008, 12.671], [1.556, 5.879, 11.785], [0.591, 7.106, 11.241], [10.055, 2.446, 8.916], [4.059, 4.326, 5.966], [10.076, 6.903, 7.758], [4.234, 5.898, 14.167], [6.046, -0.124, 17.686], [9.13, 8.247, 5.879], [6.52, 6.773, 7.721], [8.006, 0.011, 5.811], [3.93, 7.971, 9.832], [5.602, 4.932, 5.9], [1.937, 6.441, 5.658], [1.128, 7.472, 9.721], [5.473, 0.71, 6.548], [3.173, 5.758, 11.548], [7.048, 4.171, 7.953], [7.695, 7.33, 12.355], [9.766, 10.467, 7.664], [8.911, 0.675, 10.283], [5.538, 8.166, 9.802], [3.228, 9.398, 9.424], [3.144, 0.551, 9.318], [5.665, 3.363, 10.076], [7.21, 5.552, 10.312], [3.003, 5.303, 5.12], [2.064, 6.485, 7.283], [8.188, 1.836, 11.27], [4.565, 1.001, 9.936], [1.577, 4.143, 8.934], [5.097, 7.245, 13.916], [3.913, 1.186, 6.392], [8.119, 6.771, 10.954], [7.031, 4.1, 9.619], [4.645, 0.138, 13.744], [0.591, 8.326, 12.244], [9.46, 9.825, 6.174], [3.587, 6.695, 8.896], [7.665, 1.368, 8.006], [1.809, 9.397, 5.916], [8.096, 7.86, 9.712], [6.841, 5.403, 6.898], [6.835, 9.361, 7.924], [2.772, 0.036, 12.018], [0.959, 2.802, 9.711], [6.793, 7.977, 8.78], [0.389, 10.054, 5.39], [3.007, 0.001, 5.683], [3.568, 1.048, 12.994], [3.948, 2.685, 5.674], [2.959, 5.094, 8.813], [1.074, 7.456, 8.119], [0.328, 6.162, 5.353], [9.141, 1.09, 8.68], [9.542, 6.713, 6.231], [2.316, 1.698, 13.883], [3.537, 4.511, 7.447], [4.295, 2.295, 12.184], [8.158, 3.218, 10.404], [9.69, 6.258, 11.062], [3.166, 1.264, 7.838], [1.465, 8.93, 7.478], [0.683, 2.989, 11.25], [3.567, 7.374, 11.33], [2.218, 7.992, 5.154], [8.416, 3.906, 15.847], [5.262, 2.048, 10.928], [8.254, 5.712, 6.118], [1.767, 1.306, 9.77], [6.946, 0.243, 7.054], [1.76, 2.23, 15.336], [9.439, 8.005, 22.964], [2.436, 1.508, 21.395], [7.685, 3.912, 23.391], [7.688, 0.097, 21.876], [9.434, 1.51, 21.392], [4.187, 0.097, 21.879], [4.583, 3.844, 16.888], [7.787, 0.225, 19.672], [2.436, 6.755, 21.379], [0.688, 9.149, 23.396], [9.907, 8.598, 18.393], [7.691, 9.154, 23.397], [9.438, 4.228, 21.576], [5.938, 8.006, 22.968], [5.936, 9.482, 21.587], [0.689, 5.343, 21.859], [3.437, 5.55, 17.323], [6.292, 2.656, 17.184], [4.184, 9.153, 23.402], [0.851, 8.627, 15.752], [9.443, 6.756, 21.376], [2.438, 2.761, 22.977], [5.937, 2.764, 22.972], [7.685, 1.468, 23.348], [2.647, 1.669, 19.283], [9.436, 2.762, 22.974], [9.439, 9.482, 21.58], [7.545, 7.83, 19.1], [4.117, 9.48, 17.85], [7.758, 4.043, 17.849], [4.189, 1.466, 23.352], [3.032, 2.805, 16.151], [5.929, 6.426, 19.34], [0.688, 0.096, 21.874], [9.375, 1.683, 19.226], [0.512, 5.703, 19.8], [0.687, 6.707, 23.335], [9.39, 6.783, 19.178], [0.688, 3.906, 23.392], [10.119, 4.91, 16.159], [3.503, 4.778, 10.32], [4.266, 0.262, 19.707], [5.938, 4.229, 21.571], [7.69, 6.713, 23.33], [5.933, 1.508, 21.392], [2.439, 4.226, 21.578], [2.282, 5.262, 18.996], [7.688, 5.346, 21.857], [1.832, 3.404, 18.901], [4.189, 3.91, 23.393], [9.873, 6.276, 14.688], [2.437, 8.004, 22.967], [0.708, 0.624, 19.479], [7.958, 9.43, 18.005], [0.683, 1.463, 23.349], [4.174, 5.469, 19.809], [2.632, 0.45, 17.692], [0.628, 3.423, 15.046], [5.939, 6.759, 21.378], [2.204, 8.473, 18.09], [7.575, 2.707, 19.406], [5.04, 7.84, 18.359], [0.852, 1.006, 15.946], [9.298, 0.457, 17.535], [4.191, 6.712, 23.33], [9.058, 9.848, 13.78], [5.982, 1.502, 19.023], [2.437, 9.48, 21.583], [9.691, 3.225, 18.025], [4.354, 2.717, 18.782], [4.188, 5.345, 21.857], [0.813, -0.508, 17.504], [3.939, 5.113, 12.782], [0.419, 0.4, 12.056], [9.611, 8.249, 14.754], [4.996, 4.903, 15.188], [6.631, 9.344, 12.983], [2.371, 7.186, 16.484], [2.998, 8.693, 13.616], [8.956, 1.58, 15.271], [3.855, 8.579, 16.058], [8.859, 5.848, 17.479], [6.646, 1.31, 11.457], [6.156, 7.06, 16.077], [10.138, 4.32, 12.76], [0.999, 5.94, 17.298], [6.066, 5.226, 17.695], [8.076, 8.583, 16.091], [7.764, 5.396, 19.731], [2.723, 6.375, 14.666]]}, "run_times": ["melt and quench of 2 cells with the learned potential PET-MAD, 64 runs (162 atoms): 2,131 to 4,715 s each on 4 vCPUs (AMD EPYC, Intel Xeon).", "r²SCAN relaxation, 127 runs (162 atoms): 116 to 2,075 s each on 16 vCPUs (AMD EPYC, Intel Xeon).", "HSE06 single point, 3 runs (162 atoms): 518 to 958 s each on 16 vCPUs (AMD EPYC)."]}